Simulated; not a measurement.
{"fragment": "SiF3", "formula": "SiF3", "face": "CoSi₂(110)", "about": "Part of a network of reactions for the thermal atomic layer deposition of CoSi2 on itself. The slab was cut from the crystal at rev-vdW-DF2's lattice (a = 5.349 Å), and is 7.6 Å thick, with its lowest 60% of atoms held and Co and Si outermost. In rev-vdW-DF2 its surface energy is 16% above that of the lowest face that was tried, (111), at chemical potentials midway between those of the film's equilibria with its two neighbouring solids. In rev-vdW-DF2's tests of this slab with Cl, CO and an adatom, a finer k-mesh than the energies' moved an energy of adsorption by up to 0.03 eV (1.8%), a wider cell (where the site was the same) by 0.02 eV (1.3%), and more held layers by 0.03 eV (1.8%), where the percentages are of those energies' mean size.", "method": "Plane-wave PAW DFT. rev-vdW-DF2 made the structures and vibrations, from starts that learned potentials proposed, and r²SCAN+rVV10, optB88-vdW and RPBE are single points on those structures. optB88-vdW is close kin to rev-vdW-DF2, so their agreement shows little, and RPBE has no dispersion, so it binds large fragments too weakly. A star marks what is adsorbed. Each fragment is alone in its cell on a clean face, where a film that grows is crowded and rough. Energies are electronic, with no zero-point energy unless they say so. The slab is Co30Si60, with its lowest 54 atoms held, in a cell of 1.21 nm² by 25 Å, with a dipole correction. Its k-mesh is 2×2 shifted for structures and 3×3 shifted for energies, which are extrapolated from a Gaussian smearing of 0.2 eV. Each energy had a search for lower electronic states. rev-vdW-DF2's also tested for a magnet, and the other methods have spin only where it found one. Free molecules and solids were relaxed in rev-vdW-DF2 too, in cells and meshes of their own, and each method has one cutoff for them and the slab. Atoms count as bonded within 1.22 times the sum of their covalent radii plus 0.1 Å, and hollows of different stacking aren't told apart. Wavenumbers are with the slab held still, so by the reduced mass the stretch of a bond to one of its atoms is too low, by up to about half where that atom is much the lighter.", "search": "The learned potential PET-MAD relaxed 112 starts, which were made by docking it at random sites. It then tried 64 changes to the lowest. Another learned potential relaxed 144 more starts. DFT relaxed 5 of the proposed structures.", "known_errors": ["Against 9 binding energies of H, O and small molecules on Ru, Rh and Ir, derived from measurements, the mean absolute error was 0.33 eV (29% of the mean size) in rev-vdW-DF2, 0.49 (43%) in r²SCAN+rVV10, 0.33 (29%) in optB88-vdW and 0.29 (25%) in RPBE. In rev-vdW-DF2, all of them were too strong. RPBE's error is mostly that of NH₃ and two alkanes, which it binds too weakly or not at all. In rev-vdW-DF2, 7 differences between them of over 0.2 eV (0.61 on average) were 25% off, and 100% had the right sign. So rev-vdW-DF2 missed our pass mark (0.2 eV and 25%, with differences under 50% off and 85% right in sign). Trends between faces are barely tested. No measured case had a halogen, a precursor or a large ligand, or was on Mo or a compound.", "A random 75 early fragments were searched again, about three times as hard and from another seed. In rev-vdW-DF2 that found a state over 0.1 eV lower (3% of a mean formation energy) in 6 of them, by at most 0.8 eV. The larger ones among them had had about 50 to 65 starts on PET-MAD, where later ones have 112."], "formation_energy_eV": {"reaction": "3 HF(g) + SiH4(g) → SiF3* + 3.5 H2(g)", "rev-vdW-DF2": -4.61, "r²SCAN+rVV10": -5.01, "optB88-vdW": -4.78, "RPBE": -3.76, "range": "1.25 eV, 28% of their mean size (0.40 eV without RPBE)", "signs": "agree"}, "in_rev-vdW-DF2": {"bonded": "Si to 1 Co", "bonds_to_the_slab_Å": {"Si2–Co(s)": [2.25]}, "own_bonds_Å": {"F1–Si2": 1.61, "Si2–F3": 1.62, "Si2–F4": 1.61}, "bader_charge_e": -0.13, "bader_charges_e": {"F1": -0.86, "Si2": 2.45, "F3": -0.87, "F4": -0.86}, "work_function_eV": {"clean": 5.09, "with_it": 5.77}, "d_band_centre_of_the_bonded_atoms_when_clean_eV": -1.17, "largest_move_of_a_slab_atom_Å": 0.14, "wavenumbers_cm-1": "25 30 44 158 159 169 294 296 420 760 841 854", "poses_and_their_eV_above_it_on_the_structures_mesh": [["Si to 1 Co", 0.0], ["Si to 1 Co", 0.02]], "structure_Å": "F1 0.00 0.00 3.05; Si2 -0.11 -1.39 2.24; F3 -1.60 -1.92 2.59; F4 0.85 -2.39 3.05; Co(s) 0.38 -1.22 0.05"}, "run_times": ["a search for a fragment's poses with the learned potential PET-MAD (94 atoms): 857 s on 16 vCPUs (Intel Xeon).", "relaxations with a learned potential, and not DFT (94 atoms): 20 s on one shared H100.", "rev-vdW-DF2 relaxation of a slab, 6 runs (90 to 94 atoms): 25 to 485 s each on 16 vCPUs (AMD EPYC, Intel Xeon).", "rev-vdW-DF2 single point on a slab, with a search for lower electronic states, 3 runs (90 to 94 atoms): 59 to 836 s each on 16 vCPUs (AMD EPYC, Intel Xeon).", "r²SCAN+rVV10 single point on a slab, with a search for lower electronic states, 2 runs (90 to 94 atoms): 132 to 275 s each on 16 vCPUs (AMD EPYC, Intel Xeon).", "optB88-vdW single point on a slab, with a search for lower electronic states, 2 runs (90 to 94 atoms): 102 to 154 s each on 16 vCPUs (Intel Xeon).", "RPBE single point on a slab, with a search for lower electronic states, 2 runs (90 to 94 atoms): 38 to 62 s each on 16 vCPUs (AMD EPYC).", "rev-vdW-DF2 force constants of an adsorbate by finite differences in the DFT code (94 atoms): 299 s on 16 vCPUs (AMD EPYC)."]}